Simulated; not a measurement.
{"formula": "ZrNb2V9", "space_group": "R-3m", "property": "relaxed structure and formation energy", "method": {"name": "r²SCAN", "program": "dft", "known_error": "On alloys and other crystals with few anions or none in our tests, it missed measured formation enthalpies by 0.05 eV per atom and volumes by 1.5% on average. Its competing phases and elements may have used any of our builds. Put on one zero, their energies agreed within 0.13 meV per atom in nine of ten, but about one magnetic run in fifty ended in another state."}, "notes": ["A learned potential took the relaxation's first steps, and DFT finished it. No distortion of lower symmetry was looked for, except any that an order of spins or orbitals brings, so the crystal may be unstable against one.", "The hull is built from a list of measured and predicted phases of these elements, in the same method. Most of those were relaxed by a learned potential and then loosely by DFT, which in a few left the potential's cell as it was.", "In our tests the cohesive energies of 22 transition metals missed by 0.4 eV per atom on average, and a compound carries its elements' errors in proportion.", "The states at the Fermi level are averaged over about 0.1 eV.", "A label such as V1 counts that element's sites, in the structure's order.", "The formation energy is relative to ω-Zr (lower in r²SCAN than its usual form), bcc Nb and bcc V.", "Our list of phases has no other structure of this formula, so none was compared."], "values": {"formation_energy_eV_per_atom": 0.073, "energy_above_hull_meV_per_atom": 104, "cohesive_energy_eV_per_atom": 4.98, "band_gap_eV": 0.0, "states_at_fermi_level_per_eV_per_atom": 1.16, "unenhanced_sommerfeld_coefficient_mJ_per_K2_per_mol_of_atoms": 2.73, "density_g_per_cm3": 6.65, "volume_Å3_per_atom": 15.3, "magnetic_order": "none", "dimensions_of_bonding": 3, "is_polar": false, "nearest_neighbours_Å": {"V–V": 2.44, "Nb–V": 2.86, "Zr–V": 3.01}, "neighbours": {"Zr": "18 V (6 at 3.01 and 12 at 3.25 Å) and 2 Nb at 3.40 Å", "Nb": "12 V (3 at 2.86, 6 at 2.99 and 3 at 3.05 Å), 3 Nb at 3.17 Å and 1 Zr at 3.40 Å", "V1": "6 V at 2.47 Å and 6 Nb at 3.05 Å [icosahedron]", "V2": "9 V (3 at 2.44, 3 at 2.48 and 3 at 3.01 Å) and 3 Zr at 3.01 Å", "V3": "7 V at 2.44 to 2.64 Å, 3 Nb (1 at 2.86 and 2 at 2.99 Å) and 2 Zr at 3.25 Å [distorted icosahedron]"}, "lowest_mixture_of_other_formulas": [{"formula": "NbV2", "space_group": "P6_3/mmc", "share_of_atoms": 0.5, "formation_energy_eV_per_atom": -0.063, "structure_is_by_analogy": true}, {"formula": "V", "share_of_atoms": 0.417}, {"formula": "Zr", "share_of_atoms": 0.083}], "energy_above_that_mixture_meV_per_atom": 104}, "structure": {"cell": {"a": 5.22, "c": 23.336}, "sites": [["Zr", "3a", 0, 0, 0], ["Nb", "6c", 0, 0, 0.1455], ["V", "3b", 0, 0, 0.5], ["V", "6c", 0, 0, 0.3329], ["V", "18h", 0.1649, 0.8351, 0.25]], "relaxed_in": "r²SCAN", "before_relaxation": {"source": "a calculated one from the Alexandria database", "space_group": "R-3m", "cell": {"a": 5.219, "c": 23.669}, "sites": [["Zr", "3a", 0, 0, 0], ["Nb", "6c", 0, 0, 0.1452], ["V", "3b", 0, 0, 0.5], ["V", "6c", 0, 0, 0.333], ["V", "18h", 0.1652, 0.8348, 0.25]]}}, "notes_on_the_results": {"notes": ["No lower state came from starting with parallel or opposed spins."]}, "run_times": {"relaxation_and_ground_state": ["The learned potential PET-OMat, first guess at the structure, which DFT may not use (12 atoms): 11 s on 4 vCPUs (AMD EPYC).", "r²SCAN single point, 13 runs (12 atoms): from 12 s (196 k-points, light settings) to 45 s (196 k-points, spin-polarised, light settings) on 4 vCPUs, summing to 5.7 min.", "r²SCAN single point, 5 runs (spin-polarised, light settings): from 14 s (24 atoms, 98 k-points) to 2.3 min (24 atoms, 128 k-points) on 16 vCPUs, summing to 3.9 min.", "r²SCAN relaxation (12 atoms, 196 k-points, 6 steps): 11 s on 16 vCPUs (Intel Xeon).", "r²SCAN single point with band energies (12 atoms, 256 k-points, bands at 150 k-points): 10 s on 16 vCPUs (Intel Xeon).", "Together these used 91 vCPU-minutes."]}}